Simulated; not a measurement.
{"formula": "SrMn5Cl12", "space_group": "C2/m", "property": "magnetic ordering temperature, exchange couplings and magnons", "method": {"name": "r²SCAN+U+rVV10 (U = 1.7 eV on Mn) fit to collinear orders' energies, with a classical Monte Carlo", "program": "The DFT code and UppASD 6.0.2", "known_error": "On oxides and fluorides with a U it was mostly too low, and came within a quarter of the measured ordering temperature for 7 of 9 in our first test but only 1 of 11 in a second, where it gave 0.1 to 2 times the measured one, and it was far too high for a ferromagnetic iodide."}, "notes": ["These values belong to the calculated collinear order, which may well not be the real one, and another order would have others.", "The couplings are from the energies of collinear orders, with the relaxed crystal held. 25 runs were made, in cells of up to 36 atoms. The k-meshes have 12 to 24 points.", "In a ferrimagnet the Curie–Weiss temperature describes only the susceptibility far above the transition, and says little about the transition itself.", "The Curie–Weiss temperature is much rougher than an ordering temperature, and can have the wrong sign where couplings compete.", "A coupling's neighbours are the number of such pairs that an atom of its first site has, on average.", "With the same couplings, quantum spins S would have mean-field and Curie–Weiss temperatures (S + 1)/S times as large as these classical ones.", "With a U the couplings and magnons may still be too strong. Classical spins order too low, which can hide that in the temperature.", "An element's sites are numbered as they come in the structure.", "The remaining notes are on the crystal's structure and ground state.", "In our tests on five chlorides and bromides, the gap in r²SCAN with a U was up to 1.5 eV too narrow.", "r²SCAN+U+rVV10 can choose the wrong magnetic order, or give one to a crystal that really has none."], "caution": "The crystal's structure or ground state is in some doubt; see the notes after the results.", "values": {"curie_temperature_K": 14, "mean_field_temperature_K": 24, "curie_weiss_temperature_K": 19, "model_keeps_the_order": true, "magnon_bandwidth_meV": 4.0, "mean_spins_with_what_they_induce_μB": {"Mn1": 5.0, "Mn2": 5.0, "Mn3": 5.0}, "chief_couplings": [{"pair": "Mn1–Mn3", "distance_Å": 3.79, "neighbours": 4, "spins": "parallel", "J_meV": 1.15}, {"pair": "Mn1–Mn3", "distance_Å": 3.79, "neighbours": 2, "spins": "parallel", "J_meV": 0.92}, {"pair": "Mn2–Mn2", "distance_Å": 3.79, "neighbours": 2, "spins": "parallel", "J_meV": 1.43}, {"pair": "Mn2–Mn2", "distance_Å": 3.79, "neighbours": 1, "spins": "parallel", "J_meV": 1.3}, {"pair": "Mn2–Mn2", "distance_Å": 6.57, "neighbours": 2, "spins": "parallel", "J_meV": -0.08}, {"pair": "Mn3–Mn3", "distance_Å": 3.79, "neighbours": 2, "spins": "parallel", "J_meV": 1.25}, {"pair": "Mn3–Mn3", "distance_Å": 3.79, "neighbours": 1, "spins": "parallel", "J_meV": 0.69}, {"pair": "Mn3–Mn3", "distance_Å": 6.57, "neighbours": 2, "spins": "parallel", "J_meV": -0.16}, {"pair": "Mn1–Mn2", "distance_Å": 6.19, "neighbours": 4, "spins": "opposed", "J_meV": -0.03}, {"pair": "Mn1–Mn2", "distance_Å": 7.26, "neighbours": 4, "spins": "opposed", "J_meV": -0.05}, {"pair": "Mn2–Mn3", "distance_Å": 6.19, "neighbours": 2, "spins": "opposed", "J_meV": -0.14}, {"pair": "Mn2–Mn3", "distance_Å": 6.19, "neighbours": 2, "spins": "opposed", "J_meV": -0.03}]}, "structure": {"cell": {"a": 6.573, "b": 11.384, "c": 11.789, "beta": 100.71}, "sites": [["Sr", "2a", 0, 0, 0], ["Mn", "2d", 0, 0.5, 0.5], ["Mn", "4g", 0, 0.3333, 0], ["Mn", "4h", 0, 0.1666, 0.5], ["Cl", "4i", 0.1263, 0, 0.3821], ["Cl", "4i", 0.3285, 0, 0.8739], ["Cl", "8j", 0.1289, 0.3339, 0.3849], ["Cl", "8j", 0.2274, 0.1853, 0.1262]], "relaxed_in": "r²SCAN+U+rVV10 (U = 1.7 eV on Mn)", "starting_structure": "a calculated one from the Alexandria database"}, "ground_state": {"method": "r²SCAN+U+rVV10", "program": "dft", "energy_above_hull_meV_per_atom": 36, "magnetic_order": "ferrimagnetic", "kind_of_order_is_decided_in_this_method": false}, "notes_on_the_results": {"notes": ["They are fitted to E = −Σ J e·e over pairs of unit vectors, so a positive J favours parallel spins. There are 16 couplings, out to 7.3 Å, which take in those of longer bonds. Of the couplings, 4 are too small to tell from none, and taken as none. The fit has no separate term for 2 bonds within that reach, the shortest at 7.26 Å, so their couplings are either missing or taken in by others. The fit misses the energies by 0.02 meV per spin, where those energies span 4.5 meV per spin.", "All of one atom's couplings add up to: Mn1 +6.75, Mn2 +4.51, Mn3 +6.43 meV. In such a sum each counts as positive where it favours this order. In the model, parallel spins lie 0.40 meV per spin above this order, with the structure held.", "In the model this order is stable against every small turn, so no spiral, canting or other order lies lower.", "The magnons are from linear spin-wave theory without anisotropy, and the long waves' energy doesn't go as the square of their wavevector, so no stiffness is given for them.", "The remaining notes are on the crystal's structure and ground state.", "The magnetic order is undecided, since the lowest states are too close to rank with confidence."]}, "run_times": {"this_property": ["r²SCAN+U+rVV10 single point, 25 runs (spin-polarised): from 11 s (18 atoms, 24 k-points) to 62 s (36 atoms, 12 k-points) on 16 vCPUs (Intel Xeon), summing to 11 min.", "UppASD, classical Heisenberg Monte Carlo temperature scan with the model's ground state and spin waves (5 spins and 32 couplings per cell, supercells of some thousands of spins): 23 s on 16 vCPUs (AMD EPYC).", "Together these used 3.0 vCPU-hours."]}}